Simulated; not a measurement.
{"formula": "Na3Sc2SbS6", "space_group": "C2/m", "property": "relaxed structure and formation energy", "method": {"name": "r²SCAN", "program": "dft", "known_error": "On compounds other than oxides and halides in our tests, it missed measured formation enthalpies by 0.06 eV per atom and volumes by 1.6% on average. Its competing phases and elements may have used any of our builds. Put on one zero, their energies agreed within 0.13 meV per atom in nine of ten, but about one magnetic run in fifty ended in another state."}, "notes": ["A learned potential took the relaxation's first steps, and DFT finished it. No distortion of lower symmetry was looked for, except any that an order of spins or orbitals brings, so the crystal may be unstable against one.", "The values with spin–orbit coupling rest on a further run, with no atom moved. All the others leave it out.", "The hull is built from a list of measured and predicted phases of these elements, in the same method. Most of those were relaxed by a learned potential and then loosely by DFT, which in a few left the potential's cell as it was.", "In our tests the cohesive energies of 22 transition metals missed by 0.4 eV per atom on average, and a compound carries its elements' errors in proportion.", "A label such as Na1 counts that element's sites, in the structure's order.", "Our list of phases has no other structure of this formula, so none was compared.", "The gap in r²SCAN is typically 20 to 30% too narrow, by our tests."], "structure": {"cell": {"a": 6.656, "b": 11.535, "c": 6.934, "beta": 108.74}, "sites": [["Na", "2a", 0, 0, 0], ["Na", "4g", 0, 0.3371, 0], ["Sc", "4h", 0, 0.1672, 0.5], ["Sb", "2d", 0, 0.5, 0.5], ["S", "4i", 0.2272, 0, 0.7201], ["S", "8j", 0.2467, 0.3269, 0.7202]], "relaxed_in": "r²SCAN", "before_relaxation": {"source": "a calculated one from the Alexandria database", "space_group": "C2/m", "cell": {"a": 6.68, "b": 11.577, "c": 6.994, "beta": 108.64}, "sites": [["Na", "2a", 0, 0, 0], ["Na", "4g", 0, 0.3373, 0], ["Sc", "4h", 0, 0.1673, 0.5], ["Sb", "2d", 0, 0.5, 0.5], ["S", "4i", 0.2265, 0, 0.7187], ["S", "8j", 0.2464, 0.3268, 0.7188]]}}, "values": {"formation_energy_eV_per_atom": -1.594, "energy_above_hull_meV_per_atom": 21, "cohesive_energy_eV_per_atom": 4.22, "band_gap_eV": 2.0, "gap_is_direct": false, "least_direct_gap_eV": 2.28, "density_g_per_cm3": 3.12, "volume_Å3_per_atom": 21.01, "magnetic_order": "none", "formation_energy_with_spin_orbit_eV_per_atom": -1.591, "band_gap_with_spin_orbit_eV": 2.0, "least_direct_gap_with_spin_orbit_eV": 2.28, "dimensions_of_bonding": 3, "is_polar": false, "nearest_neighbours_Å": {"Sc–S": 2.61, "Sb–S": 2.72, "Na–S": 2.82}, "neighbours": {"Na1": "6 S (2 at 2.82 and 4 at 2.91 Å) [NaS₆ octahedron, angles 82 to 98°]", "Na2": "6 S (2 at 2.84, 2 at 2.89 and 2 at 2.92 Å) [NaS₆ octahedron, angles 82 to 99°]", "Sc": "6 S (4 at 2.61 and 2 at 2.62 Å) [ScS₆ octahedron, angles 85 to 92°]", "Sb": "6 S at 2.72 Å [SbS₆ octahedron, angles 86 to 94°]", "S1": "2 Sc at 2.62 Å, 1 Sb at 2.72 Å and 3 Na (1 at 2.82 and 2 at 2.89 Å)", "S2": "2 Sc at 2.61 Å, 1 Sb at 2.72 Å and 3 Na (1 at 2.84, 1 at 2.91 and 1 at 2.92 Å)"}, "shortest_distances_of_other_pairs_Å": {"Na–Na": 3.76, "Sc–Sc": 3.84, "Sc–Sb": 3.84, "Na–Sb": 3.94, "Na–Sc": 3.96}, "lowest_mixture_of_other_formulas": [{"formula": "NaScS2", "space_group": "R-3m", "share_of_atoms": 0.667, "formation_energy_eV_per_atom": -2.018, "structure_is_from": "the Materials Project"}, {"formula": "NaSbS2", "space_group": "C2/c", "share_of_atoms": 0.333, "formation_energy_eV_per_atom": -0.808, "structure_is_from": "the Materials Project"}], "energy_above_that_mixture_meV_per_atom": 21}, "notes_on_the_results": {"notes": ["Through its 6 S, each Na shares edges with 6 Na, 4 Sc and 2 Sb, and corners with 4 Sc and 2 Sb. Through its 6 S, Sc shares edges with 6 Na, 3 Sc and 3 Sb, and corners with 6 Na. Through its 6 S, Sb shares edges with 6 Na and 6 Sc, and corners with 6 Na.", "The formation energy is relative to bcc Na, hcp Sc (ferromagnetic in r²SCAN, unlike the real metal; the moments lower that metal by about 40 meV per Sc atom), rhombohedral Sb and orthorhombic S₈.", "No moments survive from a start with parallel spins.", "The band gap is indirect, from a point near k = (0.22, 0.12, 0.24) to the zone-boundary point k = (0, 1, 0). The least direct gap lies at a point near k = (0, 0.6, 0). Here k is in the reciprocal axes of the conventional cell."]}, "run_times": {"relaxation_and_ground_state": ["The learned potential PET-MAD, first guess at the structure, which DFT may not use (12 atoms): 11 s on 4 vCPUs (AMD EPYC).", "r²SCAN single point, 3 runs (12 atoms): from 12 s (3×3×3 k-mesh) to 30 s (180 k-points) on 4 vCPUs (Intel Xeon), summing to 65 s.", "r²SCAN relaxation (12 atoms, 36 k-points, 4 steps): 15 s on 4 vCPUs (Intel Xeon).", "r²SCAN single point with band energies (12 atoms, 36 k-points, bands at 76 k-points): 6 s on 16 vCPUs (AMD EPYC).", "r²SCAN single point with band energies, 2 runs (12 atoms, 36 k-points): 10 s (bands at 15 k-points) and 23 s (bands at 24 k-points) on 4 vCPUs (Intel Xeon).", "r²SCAN+SOC single point with band energies (12 atoms, 3×3×3 k-mesh, bands at 13 k-points): 6 s on 16 vCPUs (AMD EPYC).", "Together these used 11 vCPU-minutes."]}}